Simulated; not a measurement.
{"formula": "P2O5", "space_group": "Pnma", "property": "Bader charges", "method": {"name": "r²SCAN+rVV10, with Bader's analysis of the density", "program": "our DFT code", "known_error": "In our tests on over 100 crystals, our DFT code's and VASP's mean charges of an element differed by 0.01 e in the median, and by about 0.3 e at most, in perchlorates, where our DFT code's match a calculation with all the electrons."}, "notes": ["Sites are numbered by element in the order of the structure's list, and are given only where an element's atoms differ by 0.05 e or more.", "A Bader charge is not an oxidation state: in a salt it's usually smaller, and in an alloy it also counts how the atoms share the space.", "Our own script averages the atoms' charges, and gives any maximum of the density on a bond between two like atoms of a non-metal or metalloid to those atoms.", "The remaining notes are on the crystal's structure and ground state.", "The gap in r²SCAN+rVV10 is typically 20 to 30% too narrow, by our tests."], "values": {"mean_charges_e": {"P": 3.89, "O": -1.55}, "charges_of_unlike_sites_e": {"O1": -1.48, "O2": -1.6, "O3": -1.51, "O4": -1.59}, "mean_basin_volumes_Å3": {"P": 2.8, "O": 14.7}}, "structure": {"cell": {"a": 9.1, "b": 4.899, "c": 7.108}, "sites": [["P", "4c", 0.0943, 0.25, 0.1581], ["P", "4c", 0.2619, 0.25, 0.7972], ["O", "4c", 0.1425, 0.25, 0.6635], ["O", "4c", 0.2257, 0.25, 0.0146], ["O", "4c", 0.4443, 0.25, 0.4133], ["O", "8d", 0.1299, 0.0017, 0.2905]], "relaxed_in": "r²SCAN+rVV10", "starting_structure": "a measured one from the Crystallography Open Database"}, "ground_state": {"method": "r²SCAN+rVV10", "program": "our DFT code", "energy_above_hull_meV_per_atom": 0, "magnetic_order": "none"}, "run_times": {"this_property": ["Our DFT code, r²SCAN+rVV10 single point with Bader charges (28 atoms, 120 k-points): 14 s on 16 vCPUs (AMD EPYC)."]}}